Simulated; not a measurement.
{"formula": "Ba8PtAs2", "space_group": "C2/m", "property": "Bader charges", "method": {"name": "r²SCAN, with Bader's analysis of the density", "program": "our DFT code", "known_error": "In our tests on over 100 crystals, our DFT code's and VASP's mean charges of an element differed by 0.01 e in the median, and by about 0.3 e at most, in perchlorates, where our DFT code's match a calculation with all the electrons."}, "notes": ["Sites are numbered by element in the order of the structure's list, and are given only where an element's atoms differ by 0.05 e or more.", "A Bader charge is not an oxidation state: in a salt it's usually smaller, and in an alloy it also counts how the atoms share the space.", "Our own script averages the atoms' charges, and gives any maximum of the density on a bond between two like atoms of a non-metal or metalloid to those atoms.", "Electrons between the atoms, as in an electride, count as an atom's unless the density has a maximum there.", "The values leave out spin–orbit coupling.", "The remaining notes are on the crystal's structure and ground state.", "r²SCAN can give a metal moments that are too large, or that the real one lacks, and can choose the wrong order."], "values": {"mean_charges_e": {"Ba": 0.74, "Pt": -1.95, "As": -1.98}, "charges_of_unlike_sites_e": {"Ba1": 0.46, "Ba2": 0.62, "Ba3": 0.94}, "mean_basin_volumes_Å3": {"Ba": 48.3, "Pt": 49.1, "As": 49.7}}, "structure": {"cell": {"a": 13.892, "b": 9.972, "c": 8.122, "beta": 108.05}, "sites": [["Ba", "4i", 0.1344, 0, 0.7484], ["Ba", "4i", 0.4338, 0, 0.2611], ["Ba", "8j", 0.1495, 0.2091, 0.2447], ["Pt", "2a", 0, 0, 0], ["As", "4i", 0.3048, 0, 0.5323]], "relaxed_in": "r²SCAN", "starting_structure": "a calculated one from the Alexandria database"}, "ground_state": {"method": "r²SCAN", "program": "our DFT code", "energy_above_hull_meV_per_atom": 77, "magnetic_order": "ferromagnetic", "kind_of_order_is_decided_in_this_method": false}, "run_times": {"this_property": ["Our DFT code, r²SCAN single point with Bader charges (11 atoms, 175 k-points, spin-polarised): 79 s on 16 vCPUs (AMD EPYC)."]}}